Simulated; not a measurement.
{"formula": "PbZrO3", "space_group": "Pbam", "property": "surface energy and band edges", "of": {"face": "(0 1 0)", "termination": "2 O, with O at 1.26 Å beneath it as cut"}, "method": {"name": "r²SCAN on a slab, with HSE06 for the band edges that are marked so", "program": "dft", "known_error": "In our tests on ten faces, ionisation energies were on average 0.4 eV off in HSE06 and 0.8 in r²SCAN, and up to 1.1 and 1.7 too low (MgO), and seven faces' affinities 0.3 and 0.4 eV off on average, and up to 0.9 and 1.2; the surface energy is untested."}, "notes": ["The cut isn't flat, but goes round some atoms.", "The cut breaks 20.6 Pb–O (2.44 to 2.84 Å) and 8.2 Zr–O (2.21 Å) bonds per nm², for the two new faces together.", "The slab is bare and stoichiometric. A learned potential (PET-OMat) chose its cut and starting positions, from which r²SCAN relaxed it, with its middle held. A reconstruction may have been missed.", "The remaining notes are on the crystal's structure and ground state.", "The gap in r²SCAN is typically 20 to 30% too narrow, by our tests.", "With spin–orbit coupling a gap in r²SCAN is usually too narrow, so it needn't be nearer the real one than the gap without."], "caution": "Some of these results are doubtful; see the notes after them.", "values": {"surface_energy_J_per_m2": 1.13, "ionisation_energy_eV": 5.46, "electron_affinity_eV": 2.21, "ionisation_energy_hse06_eV": 5.86, "electron_affinity_hse06_eV": 2.01, "gap_at_face_eV": 3.26, "tensile_surface_stress_averaged_over_directions_N_per_m": 1.5, "outer_atoms_move_out_from_slab_middle_A": {"O": -0.4}}, "structure": {"cell": {"a": 5.915, "b": 11.827, "c": 8.219}, "sites": [["Pb", "4g", 0.2032, 0.1298, 0], ["Pb", "4h", 0.1942, 0.1237, 0.5], ["Zr", "8i", 0.2398, 0.376, 0.2504], ["O", "4e", 0, 0, 0.2966], ["O", "4f", 0, 0.5, 0.2691], ["O", "4g", 0.1987, 0.9036, 0], ["O", "4h", 0.2235, 0.8446, 0.5], ["O", "8i", 0.0326, 0.2383, 0.2201]], "relaxed_in": "r²SCAN", "starting_structure": "a measured one from the Crystallography Open Database", "slab": {"atoms": 80, "thickness_A": 23.7, "surface_cell": {"a": 5.92, "b": 8.22, "gamma": 90.0}}}, "ground_state": {"method": "r²SCAN", "program": "dft", "energy_above_hull_meV_per_atom": 34, "magnetic_order": "none"}, "notes_on_the_results": {"notes": ["Relaxing forms new Pb–O bonds of 2.12 Å in place of severed ones.", "It moves Pb atoms by up to 1.6 Å, so the values are of a face that has rearranged, and may no longer end as it was cut.", "The surface stress isn't converged with thickness: a thinner slab gives 0.5 N/m.", "The values leave out spin–orbit coupling, which takes the crystal's gap from 3.26 to 2.96 eV, and can move both band edges.", "Another cut of this face gives 1.04 J/m².", "The remaining notes are on the crystal's structure and ground state.", "The ground state's band edges weren't searched for again with spin–orbit coupling, so its gap with that may be too wide."]}, "run_times": {"this_property": ["The learned potential PET-OMat, first guess at the structure, which DFT may not use (40 atoms): 10 s on 4 vCPUs (AMD EPYC).", "The learned potential PET-OMat, screening and relaxations of candidate slabs, 4 runs: from 2.4 min (at most 128 atoms, 1 face) to 8.7 min (at most 128 atoms, 12 faces) on 16 vCPUs (AMD EPYC), summing to 19 min.", "r²SCAN single point, 16 runs: from 10 s (40 atoms, 6 k-points, cell with vacuum) to 4.3 min (120 atoms, 8 k-points, cell with vacuum) on 16 vCPUs, summing to 24 min.", "r²SCAN single point, 4 runs (40 atoms): from 25 s (24 k-points) to 73 s (12 k-points, cell with vacuum) on 4 vCPUs (AMD EPYC), summing to 3.0 min.", "r²SCAN relaxation in a fixed cell, 10 runs (6 k-points, cell with vacuum): from 69 s (40 atoms, 6 steps) to 14 min (120 atoms, 11 steps) on 16 vCPUs, summing to 77 min.", "r²SCAN single point with band energies, 5 runs (cell with vacuum): from 3.4 min (80 atoms, 12 k-points, bands at 29 k-points) to 16 min (120 atoms, 8 k-points, bands at 18 k-points) on 16 vCPUs, summing to 43 min.", "r²SCAN single point with band energies (40 atoms, 18 k-points, bands at 1 k-point): 32 s on 4 vCPUs (AMD EPYC).", "HSE06 single point with band energies (40 atoms, 18 k-points, bands at 1 k-point): 3.2 min on 32 vCPUs (AMD EPYC).", "HSE06 single point, 4 runs (6 k-points, cell with vacuum): from 7.8 min (40 atoms) to 3.3 h (80 atoms) on 16 vCPUs, summing to 6.4 h.", "HSE06 single point (80 atoms, 3 k-points, cell with vacuum): 14 min on 32 vCPUs (AMD EPYC).", "Together these used 156 vCPU-hours.", "These runs were for 5 cuts of its faces together."]}}